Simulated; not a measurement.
{"formula": "Sc2Ti2Sn2N", "space_group": "I4/mmm", "property": "relaxed structure and formation energy", "method": {"name": "r²SCAN", "program": "dft", "known_error": "On alloys and other crystals with few anions or none in our tests, it missed measured formation enthalpies by 0.05 eV per atom and volumes by 1.5% on average. Its competing phases and elements may have used one too. Put on one zero, their energies agreed within 0.13 meV per atom in nine of ten, but about one magnetic run in fifty ended in another state."}, "notes": ["A learned potential took the relaxation's first steps, and DFT finished it. No distortion of lower symmetry was looked for, except any that an order of spins or orbitals brings, so the crystal may be unstable against one.", "The values with spin–orbit coupling rest on a further run, with no atom moved and the spins started along c. All the others leave it out.", "The hull is built from a list of measured and predicted phases of these elements, in the same method. Most of those were relaxed by a learned potential and then loosely by DFT, which in a few left the potential's cell as it was.", "In our tests the cohesive energies of 22 transition metals missed by 0.4 eV per atom on average, and a compound carries its elements' errors in proportion.", "The states at the Fermi level are averaged over about 0.1 eV.", "Our list of phases has no other structure of this formula, so none was compared."], "caution": "Some of these results are doubtful; see the notes after them.", "values": {"formation_energy_eV_per_atom": -1.046, "energy_above_hull_meV_per_atom": 0, "cohesive_energy_eV_per_atom": 5.15, "band_gap_eV": 0.0, "states_at_fermi_level_per_eV_per_atom": 0.68, "unenhanced_sommerfeld_coefficient_mJ_per_K2_per_mol_of_atoms": 1.6, "density_g_per_cm3": 5.61, "volume_Å3_per_atom": 18.47, "magnetic_order": "antiferromagnetic", "kind_of_order_is_decided_in_this_method": true, "net_moment_μB_per_formula_unit": 0.0, "formation_energy_with_spin_orbit_eV_per_atom": -1.047, "band_gap_with_spin_orbit_eV": 0.0, "states_at_fermi_level_with_spin_orbit_per_eV_per_atom": 0.69, "dimensions_of_bonding": 3, "is_polar": false, "nearest_neighbours_Å": {"Ti–N": 2.09, "Sc–N": 2.28, "Sc–Sn": 2.96}, "neighbours": {"Sc": "1 N at 2.28 Å, 5 Sn (4 at 2.96 and 1 at 3.03 Å) and 4 Ti at 3.09 Å", "Ti": "2 N at 2.09 Å (180° apart), 4 Ti at 2.95 Å, 4 Sn at 2.96 Å and 4 Sc at 3.09 Å", "Sn": "5 Sc (4 at 2.96 and 1 at 3.03 Å) and 4 Ti at 2.96 Å", "N": "4 Ti at 2.09 Å and 2 Sc at 2.28 Å [NTi₄Sc₂ octahedron]"}, "lowest_mixture_of_other_formulas": [{"formula": "Sc6Sn5", "space_group": "Ibam", "share_of_atoms": 0.381, "formation_energy_eV_per_atom": -0.729, "structure_is_from": "the Materials Project"}, {"formula": "Ti6N5", "space_group": "C2/m", "share_of_atoms": 0.238, "formation_energy_eV_per_atom": -1.854, "structure_is_from": "Alexandria"}, {"formula": "Sc3Ti2Sn3", "space_group": "P6_3/mcm", "share_of_atoms": 0.208, "formation_energy_eV_per_atom": -0.643, "structure_is_from": "our own calculations"}, {"formula": "Ti3SnN", "space_group": "Cmcm", "share_of_atoms": 0.173, "formation_energy_eV_per_atom": -1.076, "structure_is_from": "OQMD"}], "energy_above_that_mixture_meV_per_atom": -7}, "structure": {"cell": {"a": 4.178, "c": 14.817}, "sites": [["Sc", "4e", 0, 0, 0.154], ["Ti", "4c", 0, 0.5, 0], ["Sn", "4e", 0, 0, 0.3584], ["N", "2a", 0, 0, 0]], "relaxed_in": "r²SCAN", "before_relaxation": {"source": "a calculated one from the Alexandria database", "space_group": "I4/mmm", "cell": {"a": 4.187, "c": 14.897}, "sites": [["Sc", "4e", 0, 0, 0.1541], ["Ti", "4c", 0, 0.5, 0], ["Sn", "4e", 0, 0, 0.3587], ["N", "2a", 0, 0, 0]]}}, "notes_on_the_results": {"notes": ["The formation energy is relative to hcp Sc (ferromagnetic in r²SCAN, unlike the real metal; the moments lower that metal by about 40 meV per Sc atom), ω-Ti (lower in r²SCAN than its usual form), grey Sn and N₂ molecules.", "Only some starts reach its moments, and DFT often gives such a metal moments that the real one lacks, so this one's may not be real."]}, "run_times": {"relaxation_and_ground_state": ["The learned potential PET-MAD, first guess at the structure, which DFT may not use (7 atoms): 9 s on 4 vCPUs (Intel Xeon).", "r²SCAN single point, 12 runs: from 8 s (7 atoms, 400 k-points, light settings) to 37 s (14 atoms, 196 k-points, spin-polarised, light settings) on 4 vCPUs (AMD EPYC), summing to 3.1 min.", "r²SCAN single point, 4 runs (14 atoms, spin-polarised): from 14 s (200 k-points, light settings) to 41 s (288 k-points, light settings) on 16 vCPUs (AMD EPYC), summing to 1.7 min.", "r²SCAN relaxation, 6 runs (spin-polarised): from 13 s (7 atoms, 400 k-points, 4 steps) to 59 s (14 atoms, 400 k-points, 4 steps) on 16 vCPUs (AMD EPYC), summing to 2.5 min.", "r²SCAN single point with band energies (14 atoms, 400 k-points, bands at 239 k-points, spin-polarised): 78 s on 16 vCPUs (AMD EPYC).", "r²SCAN single point with density of states (14 atoms, 80 k-points, 640-point k-mesh for the density of states, spin-polarised): 29 s on 16 vCPUs (AMD EPYC).", "r²SCAN+SOC single point with density of states (14 atoms, 80 k-points, 640-point k-mesh for the density of states): 5.4 min on 16 vCPUs (AMD EPYC).", "Together these used 3.3 vCPU-hours."]}}